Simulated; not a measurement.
{"formula": "Rb4NaCe3O8", "space_group": "R-3m", "property": "plasma frequency and Fermi velocity", "method": {"name": "r²SCAN+U (U = 1 eV on Ce)", "program": "The DFT code and BoltzTraP2 26.3.1", "known_error": "In our tests on 28 metals, its plasma frequencies missed the measured ones by 13% in the median and were mostly too high, most of all in the magnets Fe and FeSn, at 1.7 and 2.6 times the measured."}, "notes": ["BoltzTraP2 interpolated the bands from 231 irreducible k-points. The sums over the Fermi surface are at 300 K, without spin–orbit coupling. The plasma frequency is Drude's, unscreened. All electrons are taken to have one mean free path λ, which isn't calculated. Correlations that make electrons heavier are left out.", "These figures depend on the U, and this method can leave a real Mott insulator metallic.", "These are the figures of the magnetic order that is given, and can change much with that order.", "Where Ce's 4f states lie at the Fermi level, their correlation can make the real velocity and plasma frequency far lower.", "The remaining notes are on the crystal's structure and ground state.", "r²SCAN+U can choose the wrong magnetic order, or give one to a crystal that really has none."], "caution": "Some of these results are doubtful; see the notes after them.", "structure": {"cell": {"a": 7.186, "c": 19.448}, "sites": [["Rb", "3a", 0, 0, 0], ["Rb", "9e", 0.5, 0, 0], ["Na", "3b", 0, 0, 0.5], ["Ce", "9d", 0.5, 0, 0.5], ["O", "6c", 0, 0, 0.2284], ["O", "18h", 0.1519, 0.8481, 0.1076]], "relaxed_in": "r²SCAN+U (U = 1 eV on Ce)", "starting_structure": "a calculated one from the Alexandria database"}, "values": {"plasma_frequency_eV": 0.24, "rms_fermi_velocity_1e5_m_per_s": 0.23, "resistivity_times_mean_free_path_1e-16_ohm_m2": 207, "lowest_plasma_frequency_eV": 0.08, "highest_plasma_frequency_eV": 0.29, "resistivity_times_mean_free_path_along_best_axis_1e-16_ohm_m2": 145, "resistivity_times_mean_free_path_along_worst_axis_1e-16_ohm_m2": null, "spin_polarisation_of_current_percent": 100}, "ground_state": {"method": "r²SCAN+U", "program": "dft", "energy_above_hull_meV_per_atom": 12, "magnetic_order": "ferromagnetic", "kind_of_order_is_decided_in_this_method": false}, "notes_on_the_results": {"notes": ["The plasma frequency is 0.29 eV in the ab plane and 0.08 along c, with a root mean square of 0.24.", "The resistivity times λ is 145 × 10⁻¹⁶ Ω m² in the ab plane and 1400 along c, with a harmonic mean of 207. A product of over 999 isn't given as a value, since it is only rough, and the k-mesh's noise can make it far too low.", "The mean plasma frequency is 0.24 eV for the majority spin and 0.00 eV for the minority spin, which add in squares. In these sums the two spins have 0.78 and 0.00 states per eV and atom. With one relaxation time, the current's spin polarisation is 100%, in favour of the majority spin.", "A plasma frequency under 0.2 eV may be mostly the k-mesh's noise.", "The remaining notes are on the crystal's structure and ground state.", "The magnetic order is undecided, since the lowest states are too close to rank with confidence.", "The ground state's Fermi level lies less than 0.1 eV above a gap of about 2.2 eV, with 1 electron between them for every 16 atoms, and about 0.1 eV below a gap of about 0.7 eV, with 2 holes between them for every 16 atoms.", "The crystal comes out as a metal with its U, which suits insulators: a U favours moments, and an order of charges or orbitals that would open a gap can be missed."]}, "run_times": {"this_property": ["r²SCAN+U single point with band energies, 5 runs (16 atoms, 800 k-points, spin-polarised): from 59 s (bands at 85 k-points) to 80 s (bands at 40 k-points) on 16 vCPUs (AMD EPYC), summing to 5.8 min.", "BoltzTraP2, band interpolation and Boltzmann transport, 3 runs (16 atoms, 3 bands): from 3 s (40 irreducible k-points) to 3 s (231 irreducible k-points) on 4 vCPUs (AMD EPYC), summing to 9 s.", "Together these used 94 vCPU-minutes."]}}